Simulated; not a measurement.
{"formula": "FrSnSbTe3", "space_group": "P2_1/m", "property": "Mössbauer parameters", "of": {"nucleus": "121Sb"}, "method": {"name": "r²SCAN+rVV10", "program": "dft", "known_error": "In our tests its isomer shifts missed 16 measured ones by 0.5 mm/s on average, and its quadrupole couplings missed 83 measured ones of various elements, three of them Sb's, by 10% in the median."}, "notes": ["The parameters are for atoms at rest. Velocities are for the γ ray of 37.13 keV. The coupling is eQVzz, for the ground level's tabulated quadrupole moment Q of −543 mb (Stone, IAEA, INDC(NDS)-0833, 2021).", "The isomer shift is against InSb, from the density at the nucleus by a straight line that is fitted to the measured shifts of 16 sites. In our tests that line put InSb itself at +0.47 mm/s, and not at zero. How well it ranks similar crystals hasn't been tested.", "Spin–orbit coupling is left out, which can move the gradients at and beside Sn, Sb and Te. In our tests it moved some heavy elements' by next to nothing, and Bi's in Bi₂Se₃ by over half.", "The remaining notes are on the crystal's structure and ground state.", "Nearly all the compounds of Fr from which the hull is built are copies of like elements' compounds, so a missing competing phase is likelier than usual.", "Without spin–orbit coupling, a narrow gap in r²SCAN+rVV10 of a compound of Sb, Te, Hg or Tl can be too wide as well as too narrow.", "With spin–orbit coupling a gap in r²SCAN+rVV10 is usually too narrow, so it needn't be nearer the real one than the gap without."], "values": {"sites": {"Sb": {"isomer_shift_mm_per_s": -7.02, "quadrupole_coupling_mm_per_s": 0.98, "Vzz_1e21_V_per_m2": -2.23, "asymmetry": 0.65, "Vzz_axis": "at 24° to its shortest bond (to Te)"}}}, "structure": {"cell": {"a": 9.871, "b": 4.396, "c": 12.185, "beta": 112.85}, "sites": [["Fr", "2e", 0.2243, 0.25, 0.2717], ["Sn", "2e", 0.1268, 0.25, 0.5525], ["Sb", "2e", 0.6302, 0.25, 0.1524], ["Te", "2e", 0.1318, 0.25, 0.789], ["Te", "2e", 0.603, 0.25, 0.9036], ["Te", "2e", 0.6595, 0.25, 0.4229]], "relaxed_in": "r²SCAN+rVV10", "starting_structure": "a guess, made by putting other elements into another crystal's structure, with its cell estimated from like compounds, by learned potentials and a fit to DFT's volumes"}, "ground_state": {"method": "r²SCAN+rVV10", "program": "dft", "energy_above_hull_meV_per_atom": 4, "magnetic_order": "none"}, "notes_on_the_results": {"notes": ["By Löwdin's projections, Sb's valence shell holds 1.96 s and 2.63 p electrons, of which the p orbital along the axis of Vzz holds 0.88 electrons, and the two across it 0.88 each on average. These counts move charge from anions to cations, so they compare only between sites with like neighbours, and to about 0.03 electron. In our tests an imbalance of under 0.2 electron followed the gradient poorly. In a few test crystals an s electron was worth about −19 mm/s of shift, and a p electron +1."]}, "run_times": {"this_property": ["r²SCAN+rVV10 single point with electric field gradients (12 atoms, 72 k-points): 28 s on 16 vCPUs (Intel Xeon).", "r²SCAN+rVV10 single point (12 atoms, 72 k-points): 16 s on 16 vCPUs (AMD EPYC).", "Together these used 12 vCPU-minutes."]}}